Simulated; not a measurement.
{"formula": "InNbO4", "space_group": "C2/m", "property": "point defect", "of": {"defect": "interstitial In"}, "method": {"name": "HSE06 supercell at one k-point, with the atoms held where r²SCAN left them after a search in PBEsol, and corrected for its size", "program": "VASP 6.6.1, with our DFT code for the band gap and the permittivities, and pydefect 0.10.1 for the correction"}, "notes": ["Charges from +3 to +1 were calculated, in a supercell of 72 atoms whose images lie 9.9 Å apart. There, at one mean-value k-point, away from Γ, VASP relaxed eight defect structures with PBEsol, and then, with r²SCAN, the best at each charge that the defect held. A relaxation stops, often at its first step in the second functional, once it is predicted to gain under 4 meV more in the first or 8 meV in the second, and that gain is counted. One that runs out of steps may have up to 50 meV left. The size correction (after Kumagai and Oba) uses a static permittivity of 11 to 32 by axis.", "Only its likeliest places were calculated, so a lower one may have been missed. Only the nearest neighbours are listed, so longer bonds may be left out.", "In such a compound of Nb, HSE06's gap may be too wide as well as too narrow, and the levels' depths err with it.", "The remaining notes are on the crystal's structure and ground state.", "In a wide-gap oxide of Ti, V, Nb, Ta, Mo or W, the gap in r²SCAN is typically 0 to 15% below the measured edge of absorption, by our tests."], "caution": "Some of these results are doubtful; see the notes after them.", "values": {"host_band_gap_eV": 5.05, "stable_charges": null, "transition_levels": [{"charges": "+3/+1", "above_valence_band_eV": 2.71, "below_conduction_band_eV": 2.35}, {"charges": "+1/0", "above_valence_band_eV": null, "below_conduction_band_eV": null}]}, "structure": {"cell": {"a": 13.252, "b": 3.89, "c": 6.967, "beta": 107.35}, "sites": [["In", "4i", 0.1942, 0, 0.2986], ["Nb", "4i", 0.0985, 0, 0.7177], ["O", "4i", 0.0502, 0, 0.3695], ["O", "4i", 0.1312, 0, 0.9877], ["O", "4i", 0.2468, 0, 0.6472], ["O", "4i", 0.3731, 0, 0.3051]], "relaxed_in": "r²SCAN", "starting_structure": "a calculated one from the Open Quantum Materials Database"}, "ground_state": {"method": "r²SCAN", "program": "our DFT code", "energy_above_hull_meV_per_atom": 45, "magnetic_order": "none"}, "notes_on_the_results": {"notes": ["VASP then ran HSE06 on three of the defect's structures and on the perfect cell, with the atoms held. Those are the states that were stable in r²SCAN or might become so, and the hybrid hasn't tested any other charge. The valence-band top is the perfect cell's highest level, moved by r²SCAN's step from its k-point to the true top, and the gap of 5.1 eV is HSE06's by our DFT code.", "The study in r²SCAN has these doubts. No charge more negative than +1 was calculated. The defect may rearrange again to take more carriers, so which of those are stable isn't known. The hybrid ran only on its structures, so a level beside a charge of 0 isn't settled here either.", "As the Fermi level rises through the gap, the defect's charge seems to go from +3 to +1, then 0. (+3/+1) lies 2.71 eV above the valence-band top and 2.35 eV below the conduction-band bottom. It takes more than one electron at once (negative U), and there the charge +2 lies 0.40 eV higher. (+1/0) isn't settled: at a charge of 0, its electron might trap itself in so polar a crystal, and no distortion that would trap it was calculated. It isn't known whether the defect can turn negative.", "Counting from the valence-band top, the study from r²SCAN's energies, in the same gap, has (+3/+1) at 2.75 eV; (+1/0) not settled. Not all of that study's levels are settled.", "At a charge of +3, it has 6 O at 2.18 to 2.45 Å. At a charge of +1, it has 10 O at 2.64 to 3.11 Å.", "The remaining notes are on the crystal's structure and ground state.", "The crystal lies 45 meV per atom above another structure of this formula, a measured one (COD 1524100) in space group P2/c."], "on_the_method": {"known_error": "This sort of defect wasn't checked systematically, but donors' levels deeper than 0.1 eV were 0.3 eV from measured ones on average, and anion vacancies' 0.5 eV."}}, "run_times": {"this_property": ["Our DFT code, r²SCAN single point (12 atoms, 72 k-points): 7 s on 4 vCPUs (Intel Xeon).", "Our DFT code, HSE06 single point with band energies (12 atoms, 36 k-points, bands at 5 k-points): 40 s on 16 vCPUs (Intel Xeon).", "Our DFT code, r²SCAN single point with band energies (12 atoms, 135 k-points, bands at 4 k-points): 13 s on 4 vCPUs (Intel Xeon).", "Our DFT code, r²SCAN DFPT Γ-point phonons, permittivity and Born charges with their ground state (12 atoms, 72 k-points, further k-points of its own for the field's response): 22 s on 16 vCPUs (AMD EPYC).", "pydefect, finite-size charge corrections, 14 runs: 2 to 3 s each on 4 vCPUs, summing to 31 s.", "Its runs, timed or not, include those on the perfect crystal, and the semilocal search for the defect's structures."]}}